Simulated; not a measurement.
{"formula": "YZn2Sn", "space_group": "P4/mmm", "property": "relaxed structure and formation energy", "method": {"name": "r²SCAN", "program": "dft", "known_error": "On alloys and other crystals with few anions or none in our tests, it missed measured formation enthalpies by 0.05 eV per atom and volumes by 1.5% on average. Its competing phases and elements may have used any of our builds. Put on one zero, their energies agreed within 0.13 meV per atom in nine of ten, but about one magnetic run in fifty ended in another state."}, "notes": ["A learned potential took the relaxation's first steps, and DFT finished it. No distortion of lower symmetry was looked for, except any that an order of spins or orbitals brings, so the crystal may be unstable against one.", "The values with spin–orbit coupling rest on a further run, with no atom moved. All the others leave it out.", "The hull is built from a list of measured and predicted phases of these elements, in the same method. Most of those were relaxed by a learned potential and then loosely by DFT, which in a few left the potential's cell as it was.", "In our tests the cohesive energies of 22 transition metals missed by 0.4 eV per atom on average, and a compound carries its elements' errors in proportion.", "The states at the Fermi level are averaged over about 0.1 eV.", "The formation energy is relative to hcp Y (ferromagnetic in r²SCAN, unlike the real metal; the moments lower that metal by about 40 meV per Y atom), hcp Zn and grey Sn.", "Our list of phases has no other structure of this formula, so none was compared.", "r²SCAN puts grey tin, the reference for Sn, about 0.1 eV per atom too far below white tin, the metal (against the real difference in Mehl et al., arXiv:2010.07168). So a metal's formation energy can be about 0.1 eV too high for each Sn atom, as our fit to measured intermetallics also finds, with a wide scatter. That changes its energy above the hull only where elemental Sn is a competing phase."], "values": {"formation_energy_eV_per_atom": -0.411, "energy_above_hull_meV_per_atom": 125, "cohesive_energy_eV_per_atom": 2.99, "band_gap_eV": 0.0, "states_at_fermi_level_per_eV_per_atom": 0.28, "unenhanced_sommerfeld_coefficient_mJ_per_K2_per_mol_of_atoms": 0.65, "density_g_per_cm3": 6.86, "volume_Å3_per_atom": 20.47, "magnetic_order": "none", "formation_energy_with_spin_orbit_eV_per_atom": -0.41, "band_gap_with_spin_orbit_eV": 0.0, "states_at_fermi_level_with_spin_orbit_per_eV_per_atom": 0.28, "dimensions_of_bonding": 3, "is_polar": false, "nearest_neighbours_Å": {"Y–Sn": 3.07, "Zn–Zn": 3.07}, "neighbours": {"Y": "4 Sn at 3.07 Å and 8 Zn at 3.07 Å [cuboctahedron]", "Zn": "4 Zn at 3.07 Å, 4 Y at 3.07 Å and 4 Sn at 3.07 Å [cuboctahedron]", "Sn": "4 Y at 3.07 Å and 8 Zn at 3.07 Å [cuboctahedron]"}, "lowest_mixture_of_other_formulas": [{"formula": "YZnSn", "space_group": "P6_3/mmc", "share_of_atoms": 0.65, "formation_energy_eV_per_atom": -0.685, "structure_is_from": "the Materials Project"}, {"formula": "Y2Zn17", "space_group": "R-3m", "share_of_atoms": 0.317, "formation_energy_eV_per_atom": -0.283, "structure_is_from": "the Materials Project"}, {"formula": "Sn", "share_of_atoms": 0.033}], "energy_above_that_mixture_meV_per_atom": 125}, "structure": {"cell": {"a": 4.337, "c": 4.353}, "sites": [["Y", "1a", 0, 0, 0], ["Zn", "2e", 0, 0.5, 0.5], ["Sn", "1c", 0.5, 0.5, 0]], "relaxed_in": "r²SCAN", "before_relaxation": {"source": "a calculated one from the Alexandria database", "space_group": "P4/mmm", "cell": {"a": 4.354, "c": 4.412}, "sites": [["Y", "1a", 0, 0, 0], ["Zn", "2e", 0, 0.5, 0.5], ["Sn", "1c", 0.5, 0.5, 0]]}}, "notes_on_the_results": {"notes": ["No lower state came from starting with parallel spins."]}, "run_times": {"relaxation_and_ground_state": ["The learned potential PET-MAD, first guess at the structure, which DFT may not use (4 atoms): 11 s on 4 vCPUs (AMD EPYC).", "r²SCAN single point, 4 runs (4 atoms): from 4 s (392 k-points, light settings) to 10 s (392 k-points, spin-polarised, light settings) on 4 vCPUs (Intel Xeon), summing to 28 s.", "r²SCAN relaxation (4 atoms, 432 k-points, 4 steps): 13 s on 4 vCPUs (Intel Xeon).", "r²SCAN relaxation (4 atoms, 2,592 k-points, 5 steps): 7 s on 16 vCPUs (AMD EPYC).", "r²SCAN single point with band energies (4 atoms, 588 k-points, bands at 249 k-points): 12 s on 4 vCPUs (Intel Xeon).", "r²SCAN single point with density of states (4 atoms, 13×13×13 k-mesh): 27 s on 4 vCPUs (Intel Xeon).", "r²SCAN+SOC single point with density of states (4 atoms, 13×13×13 k-mesh): 35 s on 16 vCPUs (Intel Xeon).", "Together these used 17 vCPU-minutes."]}}